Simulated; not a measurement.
{"material": "amorphous Dy₀.₈Al₀.₂O₁.₀₉N₀.₂₇ on InGaAs₂", "family": "amorphous insulators on silicon, germanium and other cubic channels", "design": {"channel": "InGaAs2", "host": "Dy", "guest": "Al", "share": 0.2, "nitrogen": 0.2}, "what": "one periodic stack of amorphous Dy₀.₈Al₀.₂O₁.₀₉N₀.₂₇ and InGaAs₂(001), with two interfaces", "formula": "Al12Dy48Ga24In24As40N18O75", "method": "A stack is periodic, with two abrupt interfaces on InGaAs₂(001), and has no native oxide, interlayer, hydrogen or fixed charge. Both of the channel's faces end in Ga and In. The insulator has just enough extra anions to take the electrons of the faces' cut bonds. The channel is an unstrained, ordered cell of eight atoms, and not a random alloy. The insulator was melted and quenched between the faces by the learned potential PET-MAD, with every mass set to 25 u, under restraints that keep the channel whole, its back bonds free of anions, the anions apart and the film unpolarised. Then r²SCAN relaxed it for up to about eight steps at one k-point, with the channel's inner planes held, and lined up the two sides by the potentials at their atoms. The insulator's edges are medians over 6 cells of the glass alone, which PET-MAD quenched and r²SCAN relaxed. They are from PBE0 with 1/ε∞ of exact exchange, in one snapshot of PET-MAD's zero-point and 300 K vibrations. The channel's edges are HSE06's at r²SCAN's lattice, with the valence edge raised as spin–orbit coupling raises r²SCAN's. The code is our DFT code, but for the channel's lattice and spin–orbit shift and the glass's ε∞, which are VASP's.", "check_against_measurements": {"summary": "This method failed its check, against internal photoemission from one group on 12 channels and photoemission from seven groups on silicon. Between channels, a change in the insulator's conduction edge over the channel's valence edge was 0.68 eV off (root mean square), where 0.5 was allowed and predicting no change gives 0.70. A change of insulator was 0.69 eV off for electrons, against 0.64, and 0.87 for holes, against 0.92. Without silica, both were about twice as far off as predicting no change. Against internal photoemission, the conduction edges of insulators other than silica lay 0.5 eV too low on silicon, on average, and 0.5 eV too high on germanium. Barriers for holes were 0.7 eV too high on average, and Al₂O₃'s and HfO₂'s on silicon 0.9 to 2.3 eV too high. Nine of the alloy channels weren't compared, SiGe among them. The channel's gap, which the barrier for electrons subtracts, is unchecked, as are the density, the permittivity and the bonds.", "properties": {}}, "known_limit": "Where our DFT code holds a lanthanide's 4f shell in the core, it uses pslibrary's PAW files with an added f projector. That projector was set by agreement with VASP, so a repeat in VASP isn't wholly independent.", "caveats": ["The potential feels no long-range field, and it sets where the ions near the interface end up, and so the interface's dipole. Melting eight pairs again in r²SCAN moved their mean barriers by up to 0.7 eV, and the standard errors leave that out.", "A stack has a gap if r²SCAN gives it over 0.3 eV at its one k-point. The others are averaged in, and the mean is unsound if they are the majority.", "The learned potential treated Dy as Y. DFT has Dy with its 4f shell in the core, so the edges leave out any 4f levels.", "By our own rule, a cell is partly crystallised if its cations' strongest Bragg peak is over half a perfect crystal's. Glassy ones have 0.15 to 0.4 of it, and some lie between.", "The hybrid's gaps of these glasses can miss those of real films by about 2 eV either way. Silica's is 9.9 eV against a measured 8.9 (Afanas'ev and Stesmans, 2000)."], "this_stack": {"electron_barrier_ev": 1.888, "hole_barrier_ev": 1.648, "r2scan_gap_at_one_k_point_ev": 0.495}, "mean_of_all_stacks": {"electron_barrier_ev": 2.223, "hole_barrier_ev": 1.313, "percent_with_a_gap": 100.0}, "partly_crystallised": false, "strongest_bragg_peak_of_the_cations": 0.287, "mean_atom_of_the_channel_faces": {"bonds_to_insulator_anions": 1.938, "bonds_to_insulator_cations": 0.125, "bonds_along_the_face": 0.125, "share_with_under_four_bonds": 0.125}, "largest_force_left_ev_angstrom": 0.45, "quench_ps": 13.8, "structure_from_learned_potential": {"lattice_angstrom": [[11.782, 0.0, 0.0], [0.0, 11.782, 0.0], [0.0, 0.0, 33.217]], "sites_fractional": [["Ga", 0.9918, 0.1117, 0.4587], ["In", 0.2611, 0.2699, 0.4503], ["Ga", 0.0038, 0.4906, 0.4449], ["In", 0.2317, 0.6961, 0.4459], ["Ga", 0.5199, 0.0223, 0.4371], ["In", 0.8162, 0.3091, 0.4524], ["Ga", 0.5057, 0.4918, 0.4387], ["In", 0.7086, 0.7393, 0.4466], ["As", 0.1252, 0.3795, 0.3996], ["As", 0.3774, 0.1306, 0.4012], ["As", 0.1101, 0.8599, 0.4087], ["As", 0.3908, 0.6214, 0.3983], ["As", 0.6254, 0.3576, 0.4022], ["As", 0.8896, 0.1532, 0.3979], ["As", 0.6112, 0.8764, 0.3968], ["As", 0.8772, 0.6254, 0.405], ["Ga", 0.0098, 0.2591, 0.3527], ["In", 0.2419, 0.9888, 0.3585], ["Ga", 0.0029, 0.7465, 0.3576], ["In", 0.2529, 0.5033, 0.3531], ["Ga", 0.501, 0.249, 0.3549], ["In", 0.7564, 0.0058, 0.3549], ["Ga", 0.4966, 0.7501, 0.3526], ["In", 0.7476, 0.4971, 0.3566], ["As", 0.1151, 0.125, 0.3104], ["As", 0.385, 0.375, 0.3104], ["As", 0.1151, 0.625, 0.3104], ["As", 0.385, 0.875, 0.3104], ["As", 0.6151, 0.125, 0.3104], ["As", 0.885, 0.375, 0.3104], ["As", 0.6151, 0.625, 0.3104], ["As", 0.885, 0.875, 0.3104], ["Ga", 0.0, 0.0, 0.266], ["In", 0.25, 0.25, 0.266], ["Ga", 0.0, 0.5, 0.266], ["In", 0.25, 0.75, 0.266], ["Ga", 0.5, 0.0, 0.266], ["In", 0.75, 0.25, 0.266], ["Ga", 0.5, 0.5, 0.266], ["In", 0.75, 0.75, 0.266], ["As", 0.1151, 0.375, 0.2217], ["As", 0.385, 0.125, 0.2217], ["As", 0.1151, 0.875, 0.2217], ["As", 0.385, 0.625, 0.2217], ["As", 0.6151, 0.375, 0.2217], ["As", 0.885, 0.125, 0.2217], ["As", 0.6151, 0.875, 0.2217], ["As", 0.885, 0.625, 0.2217], ["Ga", 0.0, 0.25, 0.1773], ["In", 0.25, 0.0, 0.1773], ["Ga", 0.0, 0.75, 0.1773], ["In", 0.25, 0.5, 0.1773], ["Ga", 0.5, 0.25, 0.1773], ["In", 0.75, 0.0, 0.1773], ["Ga", 0.5, 0.75, 0.1773], ["In", 0.75, 0.5, 0.1773], ["As", 0.1151, 0.125, 0.133], ["As", 0.385, 0.375, 0.133], ["As", 0.1151, 0.625, 0.133], ["As", 0.385, 0.875, 0.133], ["As", 0.6151, 0.125, 0.133], ["As", 0.885, 0.375, 0.133], ["As", 0.6151, 0.625, 0.133], ["As", 0.885, 0.875, 0.133], ["Ga", 0.9921, 0.007, 0.089], ["In", 0.246, 0.2537, 0.0869], ["Ga", 0.0054, 0.4973, 0.0908], ["In", 0.248, 0.7599, 0.0854], ["Ga", 0.4894, 0.0015, 0.0878], ["In", 0.7513, 0.2506, 0.0892], ["Ga", 0.4995, 0.5011, 0.0887], ["In", 0.7464, 0.7565, 0.0908], ["As", 0.1147, 0.3879, 0.0422], ["As", 0.3574, 0.108, 0.0406], ["As", 0.1091, 0.9006, 0.0415], ["As", 0.3951, 0.6291, 0.0401], ["As", 0.6125, 0.3729, 0.0446], ["As", 0.8914, 0.1443, 0.0387], ["As", 0.6144, 0.8739, 0.0426], ["As", 0.885, 0.6251, 0.0514], ["Ga", 0.9898, 0.299, 0.9871], ["In", 0.158, 0.0736, 0.9885], ["Ga", 0.0111, 0.7404, 0.0105], ["In", 0.2489, 0.5181, 0.9972], ["Ga", 0.4826, 0.2381, 0.0088], ["In", 0.708, 0.0538, 0.0113], ["Ga", 0.5445, 0.7131, 0.997], ["In", 0.7743, 0.4848, 0.0062], ["Dy", 0.5452, 0.4285, 0.9442], ["Al", 0.3199, 0.5905, 0.9071], ["O", 0.2309, 0.994, 0.5665], ["O", 0.8124, 0.7845, 0.7006], ["N", 0.8864, 0.4093, 0.9651], ["O", 0.7359, 0.5495, 0.7674], ["N", 0.4056, 0.3964, 0.4737], ["Dy", 0.0183, 0.2042, 0.8842], ["O", 0.9506, 0.0928, 0.8361], ["Dy", 0.511, 0.047, 0.5506], ["Dy", 0.8801, 0.5708, 0.6047], ["O", 0.5613, 0.6948, 0.7512], ["Dy", 0.6713, 0.7625, 0.6554], ["O", 0.0914, 0.2997, 0.8282], ["O", 0.1633, 0.4232, 0.5263], ["Dy", 0.7139, 0.0632, 0.6155], ["Al", 0.4499, 0.8255, 0.9144], ["N", 0.2313, 0.7394, 0.6146], ["O", 0.982, 0.5679, 0.8081], ["Dy", 0.0786, 0.7218, 0.76], ["Dy", 0.5866, 0.7636, 0.5527], ["Al", 0.5769, 0.5494, 0.7673], ["O", 0.6187, 0.2652, 0.8028], ["O", 0.443, 0.876, 0.5453], ["O", 0.2062, 0.8782, 0.8689], ["Dy", 0.9682, 0.773, 0.4853], ["Al", 0.0876, 0.7212, 0.5886], ["O", 0.5099, 0.7161, 0.6141], ["O", 0.5252, 0.5275, 0.8162], ["O", 0.8613, 0.0271, 0.6632], ["O", 0.9571, 0.9704, 0.4851], ["Al", 0.2558, 0.0, 0.8949], ["Dy", 0.0464, 0.4566, 0.6935], ["Dy", 0.544, 0.2649, 0.4936], ["N", 0.7648, 0.803, 0.5038], ["Dy", 0.8202, 0.2783, 0.5502], ["O", 0.3913, 0.8765, 0.6634], ["O", 0.0085, 0.2588, 0.6692], ["Dy", 0.6702, 0.8897, 0.8476], ["O", 0.0494, 0.6559, 0.89], ["Dy", 0.7422, 0.7675, 0.7625], ["O", 0.1378, 0.3519, 0.7349], ["Dy", 0.3841, 0.4427, 0.6841], ["O", 0.297, 0.3619, 0.8576], ["O", 0.8016, 0.8454, 0.8905], ["Dy", 0.8224, 0.4051, 0.8917], ["O", 0.7219, 0.7149, 0.8265], ["Dy", 0.405, 0.7715, 0.7284], ["N", 0.5788, 0.0697, 0.4846], ["O", 0.1432, 0.1304, 0.7631], ["N", 0.5076, 0.7905, 0.8647], ["O", 0.9112, 0.4299, 0.7418], ["O", 0.6365, 0.4213, 0.8871], ["O", 0.6198, 0.5875, 0.4631], ["Dy", 0.4725, 0.0543, 0.6831], ["Dy", 0.4048, 0.2466, 0.6098], ["O", 0.4387, 0.2242, 0.5449], ["O", 0.9034, 0.6201, 0.5288], ["N", 0.356, 0.2346, 0.6791], ["Dy", 0.7703, 0.1818, 0.8282], ["Dy", 0.0267, 0.5415, 0.9413], ["O", 0.8804, 0.4485, 0.6569], ["O", 0.6746, 0.93, 0.57], ["N", 0.9553, 0.4036, 0.494], ["Dy", 0.2518, 0.9687, 0.6307], ["O", 0.5244, 0.1084, 0.6167], ["O", 0.0815, 0.6069, 0.4766], ["O", 0.7578, 0.4518, 0.5764], ["O", 0.5434, 0.5705, 0.5443], ["Dy", 0.8988, 0.7078, 0.8531], ["O", 0.0559, 0.8981, 0.7381], ["O", 0.6116, 0.0714, 0.8556], ["Dy", 0.1715, 0.1981, 0.7004], ["O", 0.3346, 0.0311, 0.8166], ["O", 0.5664, 0.1532, 0.7334], ["Dy", 0.5355, 0.107, 0.9134], ["Al", 0.3814, 0.7402, 0.6387], ["Dy", 0.0684, 0.0259, 0.5353], ["O", 0.6475, 0.5993, 0.976], ["Dy", 0.7418, 0.0857, 0.7179], ["O", 0.9273, 0.7945, 0.7947], ["O", 0.83, 0.2244, 0.8891], ["N", 0.0974, 0.2171, 0.9561], ["N", 0.7224, 0.957, 0.7822], ["Al", 0.0383, 0.5331, 0.5249], ["O", 0.7027, 0.3589, 0.501], ["O", 0.9071, 0.0074, 0.5742], ["O", 0.4019, 0.9753, 0.9125], ["O", 0.2183, 0.1425, 0.8832], ["O", 0.093, 0.0036, 0.6563], ["Dy", 0.5963, 0.5313, 0.6066], ["O", 0.0602, 0.5747, 0.578], ["Dy", 0.2523, 0.2078, 0.819], ["Dy", 0.7296, 0.5413, 0.5159], ["N", 0.1231, 0.1782, 0.4851], ["N", 0.2573, 0.7747, 0.7732], ["O", 0.8681, 0.1472, 0.7614], ["Dy", 0.506, 0.0687, 0.7917], ["O", 0.4095, 0.967, 0.7408], ["O", 0.1284, 0.661, 0.9836], ["O", 0.3021, 0.6685, 0.5047], ["Dy", 0.1405, 0.789, 0.9261], ["O", 0.4569, 0.419, 0.6242], ["Dy", 0.9875, 0.1205, 0.621], ["O", 0.414, 0.2486, 0.7884], ["Dy", 0.277, 0.305, 0.9228], ["O", 0.5596, 0.8008, 0.9504], ["Dy", 0.8542, 0.8231, 0.568], ["O", 0.6387, 0.9704, 0.6722], ["O", 0.848, 0.3687, 0.8203], ["O", 0.9693, 0.7561, 0.6203], ["O", 0.3258, 0.7377, 0.924], ["O", 0.9403, 0.7538, 0.9607], ["O", 0.6633, 0.5786, 0.6667], ["N", 0.0705, 0.8133, 0.542], ["O", 0.0897, 0.6533, 0.697], ["O", 0.0153, 0.406, 0.8939], ["N", 0.2238, 0.4916, 0.9342], ["O", 0.462, 0.5477, 0.9087], ["Al", 0.864, 0.487, 0.788], ["Dy", 0.4881, 0.3616, 0.8443], ["Dy", 0.2722, 0.814, 0.5451], ["Dy", 0.9664, 0.8709, 0.6771], ["O", 0.5921, 0.1493, 0.9765], ["Dy", 0.7305, 0.4528, 0.7071], ["Dy", 0.998, 0.2755, 0.7735], ["O", 0.8613, 0.1715, 0.4925], ["O", 0.6885, 0.1486, 0.5521], ["O", 0.7545, 0.2698, 0.6922], ["Dy", 0.7657, 0.743, 0.9416], ["Al", 0.537, 0.2884, 0.7573], ["Dy", 0.6042, 0.6166, 0.865], ["Dy", 0.9317, 0.982, 0.7859], ["Dy", 0.7592, 0.0163, 0.5075], ["O", 0.8292, 0.2238, 0.6149], ["O", 0.0182, 0.2234, 0.5597], ["Dy", 0.3265, 0.7705, 0.8368], ["O", 0.178, 0.9656, 0.94], ["O", 0.2032, 0.4803, 0.6597], ["N", 0.7368, 0.6982, 0.596], ["Dy", 0.3466, 0.5003, 0.5238], ["N", 0.303, 0.1361, 0.6553], ["O", 0.4024, 0.3393, 0.9759], ["O", 0.4653, 0.267, 0.9039], ["Al", 0.0722, 0.301, 0.5165], ["Dy", 0.2366, 0.9654, 0.7656], ["N", 0.541, 0.428, 0.7331], ["Al", 0.8638, 0.2985, 0.6586], ["O", 0.2708, 0.6075, 0.857], ["Dy", 0.1299, 0.4807, 0.8501], ["Al", 0.21, 0.6305, 0.6632], ["N", 0.3569, 0.6438, 0.6817], ["O", 0.7948, 0.6038, 0.8991]]}, "structure_after_r2scan": {"lattice_angstrom": [[11.782, 0.0, 0.0], [0.0, 11.782, 0.0], [0.0, 0.0, 33.217]], "sites_fractional": [["Ga", 0.9914, 0.1272, 0.4597], ["In", 0.2656, 0.2814, 0.4552], ["Ga", 0.9819, 0.4576, 0.4562], ["In", 0.216, 0.6791, 0.4481], ["Ga", 0.5204, 0.0267, 0.435], ["In", 0.8086, 0.3197, 0.4428], ["Ga", 0.508, 0.4949, 0.4368], ["In", 0.7129, 0.7428, 0.4444], ["As", 0.1229, 0.3823, 0.4034], ["As", 0.3739, 0.1365, 0.4018], ["As", 0.1115, 0.8528, 0.4084], ["As", 0.3863, 0.6248, 0.3991], ["As", 0.6216, 0.3612, 0.3977], ["As", 0.8908, 0.1468, 0.3966], ["As", 0.6079, 0.8773, 0.3958], ["As", 0.88, 0.6319, 0.4043], ["Ga", 0.0121, 0.2604, 0.3546], ["In", 0.2425, 0.9889, 0.3605], ["Ga", 0.9984, 0.7461, 0.358], ["In", 0.2506, 0.5012, 0.355], ["Ga", 0.4973, 0.2469, 0.3545], ["In", 0.7578, 0.0048, 0.356], ["Ga", 0.4946, 0.7493, 0.353], ["In", 0.7528, 0.5039, 0.3572], ["As", 0.1151, 0.125, 0.3104], ["As", 0.385, 0.375, 0.3104], ["As", 0.1151, 0.625, 0.3104], ["As", 0.385, 0.875, 0.3104], ["As", 0.6151, 0.125, 0.3104], ["As", 0.885, 0.375, 0.3104], ["As", 0.6151, 0.625, 0.3104], ["As", 0.885, 0.875, 0.3104], ["Ga", 0.0, 0.0, 0.266], ["In", 0.25, 0.25, 0.266], ["Ga", 0.0, 0.5, 0.266], ["In", 0.25, 0.75, 0.266], ["Ga", 0.5, 0.0, 0.266], ["In", 0.75, 0.25, 0.266], ["Ga", 0.5, 0.5, 0.266], ["In", 0.75, 0.75, 0.266], ["As", 0.1151, 0.375, 0.2217], ["As", 0.385, 0.125, 0.2217], ["As", 0.1151, 0.875, 0.2217], ["As", 0.385, 0.625, 0.2217], ["As", 0.6151, 0.375, 0.2217], ["As", 0.885, 0.125, 0.2217], ["As", 0.6151, 0.875, 0.2217], ["As", 0.885, 0.625, 0.2217], ["Ga", 0.0, 0.25, 0.1773], ["In", 0.25, 0.0, 0.1773], ["Ga", 0.0, 0.75, 0.1773], ["In", 0.25, 0.5, 0.1773], ["Ga", 0.5, 0.25, 0.1773], ["In", 0.75, 0.0, 0.1773], ["Ga", 0.5, 0.75, 0.1773], ["In", 0.75, 0.5, 0.1773], ["As", 0.1151, 0.125, 0.133], ["As", 0.385, 0.375, 0.133], ["As", 0.1151, 0.625, 0.133], ["As", 0.385, 0.875, 0.133], ["As", 0.6151, 0.125, 0.133], ["As", 0.885, 0.375, 0.133], ["As", 0.6151, 0.625, 0.133], ["As", 0.885, 0.875, 0.133], ["Ga", 0.9927, 0.0057, 0.0885], ["In", 0.2469, 0.2523, 0.0864], ["Ga", 0.0048, 0.4968, 0.0902], ["In", 0.2488, 0.7587, 0.0849], ["Ga", 0.4899, 0.0002, 0.0874], ["In", 0.7507, 0.2506, 0.0892], ["Ga", 0.4997, 0.5001, 0.0882], ["In", 0.7459, 0.7573, 0.09], ["As", 0.1118, 0.3837, 0.0412], ["As", 0.3546, 0.1035, 0.04], ["As", 0.1076, 0.8958, 0.0407], ["As", 0.3945, 0.6264, 0.0394], ["As", 0.6097, 0.3693, 0.0439], ["As", 0.8905, 0.1439, 0.0383], ["As", 0.6125, 0.8716, 0.0407], ["As", 0.8822, 0.6218, 0.0504], ["Ga", 0.9844, 0.2919, 0.9858], ["In", 0.1526, 0.0674, 0.9871], ["Ga", 0.0092, 0.7346, 0.0089], ["In", 0.2468, 0.5146, 0.9964], ["Ga", 0.4802, 0.234, 0.0075], ["In", 0.707, 0.0537, 0.0102], ["Ga", 0.5433, 0.7072, 0.995], ["In", 0.7717, 0.4793, 0.0052], ["Dy", 0.545, 0.4211, 0.9427], ["Al", 0.3168, 0.582, 0.9057], ["O", 0.234, 0.9906, 0.5669], ["O", 0.8091, 0.7893, 0.7004], ["N", 0.8815, 0.4026, 0.9632], ["O", 0.7351, 0.5441, 0.7661], ["N", 0.4178, 0.3975, 0.4718], ["Dy", 0.0164, 0.1976, 0.8825], ["O", 0.9491, 0.0853, 0.8347], ["Dy", 0.5116, 0.0477, 0.5479], ["Dy", 0.8692, 0.5795, 0.6062], ["O", 0.5605, 0.6896, 0.7492], ["Dy", 0.6654, 0.7668, 0.6562], ["O", 0.0883, 0.293, 0.8272], ["O", 0.2156, 0.3919, 0.5312], ["Dy", 0.7114, 0.0737, 0.6122], ["Al", 0.4467, 0.8184, 0.9128], ["N", 0.2301, 0.7421, 0.6144], ["O", 0.9767, 0.5595, 0.8081], ["Dy", 0.0761, 0.7186, 0.7583], ["Dy", 0.5871, 0.7702, 0.5524], ["Al", 0.5764, 0.5442, 0.7657], ["O", 0.6167, 0.2588, 0.8015], ["O", 0.4414, 0.8765, 0.5425], ["O", 0.2017, 0.8707, 0.8678], ["Dy", 0.9655, 0.7849, 0.4839], ["Al", 0.0851, 0.7284, 0.5893], ["O", 0.5058, 0.7164, 0.6129], ["O", 0.5251, 0.5212, 0.8146], ["O", 0.8582, 0.0254, 0.6609], ["O", 0.9606, 0.9798, 0.4837], ["Al", 0.2512, 0.9928, 0.894], ["Dy", 0.0458, 0.4507, 0.6921], ["Dy", 0.5551, 0.2645, 0.4936], ["N", 0.7681, 0.8136, 0.5012], ["Dy", 0.8282, 0.2918, 0.5468], ["O", 0.3911, 0.8754, 0.6633], ["O", 0.0078, 0.2567, 0.668], ["Dy", 0.6666, 0.8831, 0.8469], ["O", 0.0464, 0.646, 0.8888], ["Dy", 0.7403, 0.7634, 0.7619], ["O", 0.1339, 0.3438, 0.7335], ["Dy", 0.3819, 0.4336, 0.6818], ["O", 0.2936, 0.3564, 0.8567], ["O", 0.7979, 0.8363, 0.8893], ["Dy", 0.8205, 0.3974, 0.8901], ["O", 0.718, 0.7085, 0.8257], ["Dy", 0.4043, 0.7683, 0.7273], ["N", 0.5823, 0.0715, 0.4823], ["O", 0.1426, 0.1259, 0.7621], ["N", 0.5038, 0.7836, 0.8628], ["O", 0.9093, 0.4219, 0.7409], ["O", 0.6343, 0.4129, 0.8855], ["O", 0.6207, 0.5918, 0.4606], ["Dy", 0.4712, 0.056, 0.681], ["Dy", 0.3945, 0.2466, 0.6053], ["O", 0.4416, 0.2229, 0.5419], ["O", 0.8886, 0.6328, 0.5339], ["N", 0.3503, 0.2342, 0.6751], ["Dy", 0.7679, 0.174, 0.827], ["Dy", 0.0252, 0.5333, 0.9405], ["O", 0.8802, 0.4469, 0.6561], ["O", 0.6725, 0.94, 0.5668], ["N", 0.977, 0.4062, 0.5149], ["Dy", 0.2504, 0.9672, 0.6306], ["O", 0.5229, 0.1146, 0.6139], ["O", 0.0648, 0.6028, 0.4796], ["O", 0.7503, 0.4602, 0.5767], ["O", 0.5493, 0.5779, 0.5434], ["Dy", 0.8952, 0.7008, 0.8518], ["O", 0.0529, 0.8932, 0.738], ["O", 0.609, 0.0659, 0.8548], ["Dy", 0.1676, 0.1895, 0.698], ["O", 0.3333, 0.027, 0.8154], ["O", 0.565, 0.1501, 0.7319], ["Dy", 0.5306, 0.0992, 0.9123], ["Al", 0.379, 0.74, 0.6384], ["Dy", 0.075, 0.0309, 0.5342], ["O", 0.6435, 0.5911, 0.9738], ["Dy", 0.7404, 0.0836, 0.7148], ["O", 0.9228, 0.787, 0.7933], ["O", 0.8284, 0.217, 0.8875], ["N", 0.0927, 0.2109, 0.9545], ["N", 0.7184, 0.9517, 0.7821], ["Al", 0.0183, 0.5518, 0.5296], ["O", 0.7083, 0.367, 0.4994], ["O", 0.9037, 0.0133, 0.5706], ["O", 0.3972, 0.9676, 0.9112], ["O", 0.2157, 0.1353, 0.8819], ["O", 0.0945, 0.0075, 0.6589], ["Dy", 0.5917, 0.535, 0.6066], ["O", 0.0557, 0.582, 0.5807], ["Dy", 0.2504, 0.202, 0.818], ["Dy", 0.7227, 0.5448, 0.515], ["N", 0.1251, 0.1857, 0.4862], ["N", 0.2559, 0.7701, 0.7719], ["O", 0.8656, 0.1397, 0.7598], ["Dy", 0.505, 0.0639, 0.7903], ["O", 0.4077, 0.9659, 0.7394], ["O", 0.1275, 0.6565, 0.9823], ["O", 0.2969, 0.6619, 0.5048], ["Dy", 0.1382, 0.7805, 0.9252], ["O", 0.4553, 0.4165, 0.6217], ["Dy", 0.9871, 0.1166, 0.6195], ["O", 0.4124, 0.2436, 0.7874], ["Dy", 0.275, 0.2994, 0.9211], ["O", 0.5583, 0.7929, 0.9481], ["Dy", 0.8521, 0.8282, 0.5667], ["O", 0.6361, 0.9735, 0.6693], ["O", 0.8454, 0.36, 0.8194], ["O", 0.9674, 0.7672, 0.6199], ["O", 0.3236, 0.7293, 0.9226], ["O", 0.9389, 0.7454, 0.9587], ["O", 0.6721, 0.5783, 0.6649], ["N", 0.0694, 0.8152, 0.541], ["O", 0.0884, 0.6482, 0.6961], ["O", 0.0141, 0.3976, 0.8931], ["N", 0.2205, 0.4855, 0.9334], ["O", 0.4576, 0.5358, 0.9065], ["Al", 0.8611, 0.4785, 0.7869], ["Dy", 0.4858, 0.3553, 0.843], ["Dy", 0.2716, 0.8101, 0.545], ["Dy", 0.9628, 0.8735, 0.6766], ["O", 0.5894, 0.1462, 0.9749], ["Dy", 0.7303, 0.4478, 0.7056], ["Dy", 0.9972, 0.2679, 0.7721], ["O", 0.8611, 0.1854, 0.4897], ["O", 0.6879, 0.1594, 0.5489], ["O", 0.754, 0.2637, 0.6887], ["Dy", 0.7638, 0.7327, 0.9402], ["Al", 0.5355, 0.2844, 0.7562], ["Dy", 0.6017, 0.6094, 0.864], ["Dy", 0.9273, 0.9755, 0.7845], ["Dy", 0.7652, 0.0262, 0.507], ["O", 0.8347, 0.2274, 0.6114], ["O", 0.0478, 0.207, 0.5648], ["Dy", 0.3217, 0.7628, 0.8358], ["O", 0.172, 0.9589, 0.9386], ["O", 0.2036, 0.4766, 0.659], ["N", 0.7321, 0.713, 0.5978], ["Dy", 0.3617, 0.4971, 0.5242], ["N", 0.3035, 0.1343, 0.6535], ["O", 0.4014, 0.333, 0.9737], ["O", 0.462, 0.259, 0.902], ["Al", 0.0961, 0.302, 0.5257], ["Dy", 0.2366, 0.9611, 0.7647], ["N", 0.5413, 0.4231, 0.7312], ["Al", 0.8649, 0.2977, 0.6561], ["O", 0.2667, 0.5999, 0.8558], ["Dy", 0.1242, 0.4751, 0.8487], ["Al", 0.2092, 0.6265, 0.6623], ["N", 0.3567, 0.6405, 0.6805], ["O", 0.7906, 0.5964, 0.8973]]}, "definitions": "The barrier for holes is the channel's valence edge less the insulator's, and that for electrons is the insulator's conduction edge less the channel's. By our own rule, the glass's valence edge passes over one filled level for every 20 anions, which in oxides usually puts it 0.2 to 0.7 eV under the highest, and with nitrogen can put it further. Its conduction edge passes over up to as many empty levels that are spread over fewer than ten atoms.", "run_times": ["r²SCAN and HSE06 on the channel's crystal in our DFT code (8 atoms): 279 s on 16 vCPUs (AMD EPYC).", "melt, quench and vibrations of the glass with PET-MAD, 6 runs (104 atoms): 2,412 to 2,528 s each on 4 vCPUs (AMD EPYC).", "r²SCAN relaxation of the glass in our DFT code, 6 runs (104 atoms): 136 to 326 s each on 16 vCPUs (AMD EPYC, Intel Xeon).", "levels of the glass in our DFT code, once with HSE06 and twice with dielectric-dependent PBE0, 6 runs (104 atoms): 237 to 625 s each on 16 vCPUs (AMD EPYC, Intel Xeon).", "melt and quench of the insulator on the channel with PET-MAD, 10 runs (241 atoms): 573 to 3,084 s each on 16 vCPUs (AMD EPYC, Intel Xeon).", "r²SCAN relaxation of the stack in our DFT code, 10 runs (241 atoms): 397 to 1,240 s each on 16 vCPUs (AMD EPYC, Intel Xeon)."]}